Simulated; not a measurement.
{"fragment": "AlI3", "formula": "AlI3", "covered_by": "Ti*, 26 in the cell, or 19.0 a nm²", "face": "γ-TiAl(110)", "about": "Part of a network of reactions for the thermal atomic layer deposition of TiAl on itself. The slab was cut from the crystal at rev-vdW-DF2's lattice (a = 2.808, c = 4.064 Å), and is 8.4 Å thick, with its lowest 57% of atoms held and Al outermost. Its indices are those of the usual four-atom cell, whose a is √2 times that one. In rev-vdW-DF2 it had the lowest surface energy, by only 1 to 3%, of 8 endings of 5 low-index faces that aren't polar, each in its smallest cell, at chemical potentials midway between those of the film's equilibria with its two neighbouring solids. In rev-vdW-DF2's tests of this slab with Cl, CO and an adatom, a finer k-mesh than the energies' moved an energy of adsorption by up to 0.02 eV (1.3%), a wider cell (where the site was the same) by 0.02 eV (1.4%), and more held layers by 0.09 eV (6.0%), where the percentages are of those energies' mean size. The film is taken to be this form of the crystal, though it may grow in another, or be amorphous. The clean slab has no moment in rev-vdW-DF2, but r²SCAN+rVV10 has a magnetic state that is 5 meV an atom lower, which isn't used.", "method": "Plane-wave PAW DFT in our DFT code. rev-vdW-DF2 made the structures and vibrations, from starts that learned potentials proposed, and r²SCAN+rVV10, optB88-vdW and RPBE are single points on those structures. optB88-vdW is close kin to rev-vdW-DF2, so their agreement shows little. RPBE has no dispersion, so it binds large fragments too weakly, to the slab and to each other. A star marks what is adsorbed. Energies are electronic, with no zero-point energy unless they say so. PET-MAD ran with D3 dispersion. The slab is Al48Ti36, with its lowest 48 atoms held, in a cell of 1.37 nm² by 30 Å, with a dipole correction. Its k-mesh is 2×2 shifted for structures and 3×3 for energies, which are extrapolated from a Gaussian smearing of 0.2 eV. Each energy had a search for lower electronic states. rev-vdW-DF2's also tested for a magnet, and the other methods have spin only where it found one. In a bond or a structure the slab's atoms are marked (s) and the layer's (l), and z is from the slab's highest atom under the layer alone. Atoms count as bonded within 1.22 times the sum of their covalent radii plus 0.1 Å, and hollows of different stacking aren't told apart. The layer serves as the surface. Its atoms stay near their places in the lowest arrangement found in which all touch the slab, and none of the slab's moves by over about 1.8 Å. Each energy is taken against that layer alone. Whatever the equation names is added to the whole layer. Whether such a layer would form, or last at a process's temperature, isn't tested here.", "the_layer_alone_in_rev-vdW-DF2": {"copies_by_their_bonds": {"Ti to 4 Al and 1 Ti": 12, "Ti to 1 Al": 10, "Ti to 2 Al": 4}, "contacts_of_bonding_length_between_copies": {"Ti–Ti": 82}}, "known_errors": ["Against 9 binding energies of H, O and small molecules on Ru, Rh and Ir, derived from measurements, the mean absolute error was 0.33 eV (29% of the mean size) in rev-vdW-DF2, 0.49 (43%) in r²SCAN+rVV10, 0.33 (29%) in optB88-vdW and 0.29 (25%) in RPBE. In rev-vdW-DF2, all of them were too strong. RPBE's error is mostly that of NH₃ and two alkanes, which it binds too weakly or not at all. In rev-vdW-DF2, 7 differences between them of over 0.2 eV (0.61 on average) were 25% off, and 100% had the right sign. So rev-vdW-DF2 missed our pass mark (0.2 eV and 25%, with differences under 50% off and 85% right in sign). Trends between faces are barely tested. No measured case had a halogen, a precursor or a large ligand, or was on Mo or a compound.", "In all 26 whole reactions that were checked against tabulated enthalpies (of metal halides, carbonyls and RuO₄), all four methods put the way from the gaseous precursor to the film too far uphill, by a mean 1.6 to 1.9 eV a molecule (47% to 57% of the mean size). Their spread doesn't show this error, and how it's shared among the steps is unknown.", "That check is of clean faces. Among spectators only two values were checked, water's binding among O on Ru and CO's barrier to burning among O on Rh (with 0.44 of a layer, against the measured 0.5), and the mean absolute error was 0.18 eV (20% of the mean size) in rev-vdW-DF2, 0.33 (37%) in r²SCAN+rVV10, 0.18 (21%) in optB88-vdW and 0.27 (30%) in RPBE. These are too few for a pass.", "A lower arrangement may exist. A fragment that is no step's reactant has seldom had such a start.", "Of 161 random states and tops on covered faces, a search twice as long from another seed found one lower by over 0.1 eV for 29 (18%), by 1.12 eV at most, and only a higher one for 25. It found one for 1 of the 2 that had none.", "In 14 random cases with no spin in the narrower cells, VASP's r²SCAN+rVV10 gave the saddles' heights over their two ends within 0.008 eV of this program's on average (1.0% of their mean size), and 0.04 eV at worst."], "search": "The learned potential PET-MAD relaxed 112 starts, and then 64 changes to the lowest. The starts brought the free molecule down onto the layer, so a lower form may lie behind a barrier. Another learned potential relaxed the lowest again, with more starts. DFT relaxed 1 of the proposed structures.", "outcome": "No minimum was found in which it and the layer both stay whole. In rev-vdW-DF2 the lowest of the starts that broke gave Al* + 3 I*.", "run_times": ["a search for a fragment's layers with the learned potential PET-MAD (112 atoms): 2,841 s on 16 vCPUs (AMD EPYC).", "anneals by molecular dynamics, and relaxations with a learned potential, and not DFT (110 atoms): 113 s on one shared H100.", "relaxations with a learned potential, and not DFT, 2 runs (110 to 114 atoms): 1 to 38 s each on one shared H100.", "rev-vdW-DF2 relaxation of a slab in our DFT code, 2 runs (110 to 114 atoms): 293 to 1,905 s each on 16 vCPUs (AMD EPYC).", "rev-vdW-DF2 single point on a slab in our DFT code, with a search for lower electronic states, 3 runs (110 atoms): 38 to 640 s each on 16 vCPUs (AMD EPYC).", "a search for a fragment's poses with the learned potential PET-MAD (114 atoms): 1,929 s on 16 vCPUs (Intel Xeon).", "r²SCAN+rVV10 single point on a slab in our DFT code, with a search for lower electronic states (110 atoms): 706 s on 16 vCPUs (Intel Xeon).", "optB88-vdW single point on a slab in our DFT code, with a search for lower electronic states (110 atoms): 175 s on 16 vCPUs (Intel Xeon).", "RPBE single point on a slab in our DFT code, with a search for lower electronic states (110 atoms): 66 s on 16 vCPUs (AMD EPYC)."]}